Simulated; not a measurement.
{"material": "amorphous Al₄₆Hf₂₄Si₁₇Zr₁₃ oxide", "family": "amorphous high-κ oxides", "design": {"base": "Al", "second": "Hf", "second_percent": 24, "third": "Zr", "third_percent": 13, "fourth": "Si", "fourth_percent": 17, "nitrogen": 0}, "nominal_atomic_percent": {"Al": 16.61, "Hf": 8.66, "O": 63.9, "Si": 6.14, "Zr": 4.69}, "method": "One cell of this glass, which learned potentials quenched from the melt and DFT then relaxed. One cell's values scatter about the glass's. Springs kept the hot anions from pairing. So fast a quench leaves more disorder than a real glass has, and the composition may really crystallise or unmix. VASP then calculated the cells in r²SCAN+rVV10 at one k-point, without spin. A cell counts as relaxed if no force is over 0.15 eV/Å. A learned potential proposes how the ions follow a strain or a field, and directions in which it slides are pinned. That can leave one cell's modulus a fifth too high. The moduli are Voigt's averages, an upper bound. Neighbours are counted within 1.32 times the cation's usual distance to its three nearest anions, and their means are over the cations. The mean bond length averages each kind of bond's median. The formation energy is from the elements' crystals and molecules, whose runs had their own cutoff and k-meshes, with no correction. The electrons' responses are plain r²SCAN's. The spectrum is of independent electrons on a finer mesh, with the empty bands raised by HSE06's shift. Tauc's line is fitted where α is 30,000 to 200,000 per cm, and no gap is given where it ends well below the cells' lowest transitions. The index is at 633 nm, from ε∞ in a finite field, with that spectrum's dispersion.", "check_against_measurements": {"summary": "Against measurements on dense films and bulk glasses of oxides and oxynitrides, this method's mean error, and its root-mean-square error in a change, were: density 1% low and 5% (45 cases); Young's modulus 18% low and 21% (29 cases); index 1% high and 3% (34 cases); dielectric constant κ 3% low and 37% (76 cases); Tauc gap 13% low and 23% (31 cases, and 1 with no value). Over amorphous materials of all sorts, they were 1% high and 2% for 50 bond lengths, and 1% high and 13% for 53 coordination numbers. No formation energy or thermal conductivity was compared.", "properties": {"density": {"bar": "met", "least_change_taken_as_resolved": "12%"}, "Young's modulus": {"bar": "missed, with an error in a change of 21% (23% among films), against a bar of 11% and 64% for predicting no change", "least_change_taken_as_resolved": "26%"}, "refractive index": {"bar": "missed, with an error in a change of 4.1% among films, against a bar of 3.5% and 19% for predicting no change", "least_change_taken_as_resolved": "7%"}, "dielectric constant κ": {"bar": "missed, with an error in a change of 37% (45% among films), against a bar of 15% and 90% for predicting no change", "least_change_taken_as_resolved": "57%"}, "Tauc gap": {"bar": "missed, with an error in a change of 23%, against a bar of 9% and 39% for predicting no change", "least_change_taken_as_resolved": "26%"}, "mean bond length": {"bar": "missed, with an error in a change of 2.7% among films, against a bar of 2% and 22% for predicting no change", "least_change_taken_as_resolved": "4%"}, "mean coordination number": {"bar": "missed, with an error in a change of 13% (15% among films), against a bar of 10% and 69% for predicting no change", "least_change_taken_as_resolved": "17%"}}}, "atoms_in_the_cell": {"Al": 18, "Hf": 9, "O": 65, "Si": 6, "Zr": 4}, "density_g_per_cm3": 5.032, "youngs_modulus_gpa": 128.511, "mean_coordination": 5.081, "mean_bond_length_angstrom": 1.92, "formation_energy_ev_per_atom": -3.353, "static_dielectric_constant": 11.073, "refractive_index": 1.823, "tauc_gap_ev": 5.89, "bulk_modulus_gpa": 117.406, "shear_modulus_gpa": 48.768, "electronic_dielectric_constant": 3.252, "hse06_gap_between_levels_at_gamma_ev": 5.633, "failures": [], "structure_from_the_learned_potential": {"cubic_cell_side_angstrom": 10.688, "positions_angstrom": {"Al": [[10.385, 5.888, 5.904], [5.492, 2.072, 5.617], [6.732, 1.622, 10.415], [4.128, 8.416, 3.438], [2.365, 0.473, 0.282], [0.986, 2.851, 9.797], [5.71, 6.543, 1.502], [9.847, 7.931, 8.268], [0.219, 2.965, 6.812], [4.074, 6.209, 7.913], [8.143, 2.515, 7.875], [1.854, 2.841, 4.577], [10.327, 0.927, 1.609], [2.612, 0.326, 3.035], [5.736, 3.276, 8.118], [1.126, 5.413, 8.617], [7.197, 5.291, 9.789], [2.021, 6.072, 3.922]], "Hf": [[3.989, 3.754, 10.449], [9.014, 2.897, 4.493], [8.707, 6.105, 3.051], [1.478, 8.831, 5.715], [9.876, 0.24, 9.315], [6.572, 10.385, 4.005], [9.032, 3.493, 1.184], [5.058, 9.169, 6.62], [10.639, 6.224, 0.51]], "O": [[3.149, 5.435, 0.392], [1.975, 2.884, 6.367], [2.076, 4.405, 3.997], [9.149, 3.011, 6.579], [9.559, 7.562, 1.456], [9.088, 9.035, 9.368], [6.156, 9.255, 8.268], [9.364, 10.529, 0.647], [9.577, 2.079, 2.681], [10.594, 9.921, 5.249], [7.191, 6.516, 5.028], [9.54, 4.934, 4.73], [7.216, 7.15, 2.174], [2.427, 3.946, 8.596], [3.531, 6.926, 4.282], [2.877, 1.572, 4.13], [8.143, 1.46, 9.327], [3.083, 9.259, 7.0], [1.598, 6.563, 2.26], [0.182, 2.119, 8.4], [6.191, 8.258, 0.196], [8.363, 0.845, 4.897], [2.481, 2.18, 10.447], [5.169, 9.596, 2.453], [1.051, 6.897, 5.242], [10.408, 2.153, 0.258], [7.92, 9.802, 2.726], [5.423, 0.268, 5.785], [2.346, 6.652, 8.239], [7.209, 2.676, 1.048], [0.175, 2.429, 4.961], [4.394, 7.582, 9.125], [3.68, 9.838, 10.452], [1.235, 10.378, 9.746], [9.234, 7.124, 6.743], [9.311, 0.175, 7.33], [4.848, 4.753, 8.654], [8.7, 5.183, 0.065], [2.67, 9.425, 3.91], [5.455, 8.679, 4.645], [6.198, 0.133, 0.435], [10.528, 6.633, 9.177], [0.679, 8.69, 7.626], [4.397, 3.137, 1.551], [7.371, 3.935, 8.675], [0.331, 4.811, 7.133], [7.918, 4.106, 3.003], [4.361, 2.633, 7.051], [6.701, 2.31, 6.919], [10.149, 4.987, 2.074], [5.367, 2.386, 9.619], [1.268, 0.369, 1.842], [6.092, 1.661, 3.797], [1.79, 7.622, 0.086], [5.916, 5.217, 0.354], [5.406, 5.498, 2.982], [3.673, 0.581, 1.611], [0.672, 4.545, 10.163], [9.373, 7.539, 4.248], [7.939, 9.208, 5.665], [5.071, 7.077, 6.686], [4.08, 7.474, 1.756], [3.581, 5.083, 6.452], [5.497, 3.787, 4.887], [7.039, 6.81, 8.934]], "Si": [[5.998, 7.993, 9.277], [8.298, 7.61, 5.442], [2.742, 6.779, 1.123], [3.134, 3.675, 7.131], [9.151, 10.445, 5.808], [4.799, 10.239, 0.969]], "Zr": [[5.874, 3.462, 2.716], [8.081, 8.89, 1.028], [5.159, 5.802, 5.011], [2.383, 8.629, 9.046]]}}, "structure_relaxed_by_dft": {"cubic_cell_side_angstrom": 10.655, "positions_angstrom": {"Al": [[10.338, 5.874, 5.879], [5.504, 2.049, 5.626], [6.731, 1.653, 10.4], [4.143, 8.382, 3.449], [2.423, 0.434, 0.253], [1.022, 2.84, 9.743], [5.616, 6.416, 1.568], [9.782, 7.933, 8.241], [0.219, 2.949, 6.759], [4.03, 6.187, 7.894], [8.13, 2.577, 7.864], [1.871, 2.804, 4.536], [10.34, 0.91, 1.613], [2.675, 0.288, 2.983], [5.713, 3.287, 8.095], [1.078, 5.399, 8.588], [7.148, 5.3, 9.818], [2.018, 6.046, 3.932]], "Hf": [[3.978, 3.724, 10.444], [8.98, 2.897, 4.458], [8.663, 6.097, 2.997], [1.457, 8.813, 5.674], [9.862, 0.278, 9.294], [6.561, 10.327, 3.971], [9.061, 3.48, 1.158], [5.031, 9.138, 6.591], [10.612, 6.232, 0.512]], "O": [[3.092, 5.399, 0.421], [1.978, 2.844, 6.334], [2.115, 4.376, 3.978], [9.118, 3.013, 6.539], [9.506, 7.548, 1.445], [9.033, 9.035, 9.355], [6.105, 9.276, 8.251], [9.351, 10.506, 0.655], [9.576, 2.076, 2.66], [10.55, 9.905, 5.204], [7.162, 6.493, 4.976], [9.513, 4.937, 4.684], [7.149, 7.106, 2.027], [2.385, 3.913, 8.585], [3.535, 6.895, 4.291], [2.914, 1.551, 4.077], [8.153, 1.539, 9.322], [3.058, 9.207, 6.957], [1.578, 6.567, 2.287], [0.19, 2.112, 8.354], [5.917, 8.523, 0.232], [8.336, 0.863, 4.878], [2.502, 2.153, 10.416], [5.228, 9.514, 2.472], [1.037, 6.875, 5.224], [10.419, 2.116, 0.238], [7.959, 9.737, 2.734], [5.41, 0.255, 5.749], [2.308, 6.621, 8.217], [7.208, 2.721, 1.041], [0.182, 2.432, 4.919], [4.335, 7.545, 9.106], [3.696, 9.81, 10.26], [1.224, 10.352, 9.712], [9.181, 7.105, 6.715], [9.288, 0.16, 7.319], [4.803, 4.747, 8.636], [8.645, 5.183, 0.106], [2.682, 9.381, 3.905], [5.464, 8.62, 4.657], [6.255, 0.191, 0.492], [10.463, 6.623, 9.142], [0.644, 8.666, 7.576], [4.38, 3.071, 1.571], [7.336, 4.013, 8.622], [0.326, 4.789, 7.094], [7.908, 4.098, 2.978], [4.35, 2.623, 7.043], [6.687, 2.28, 6.946], [10.143, 4.976, 2.062], [5.369, 2.4, 9.598], [1.312, 0.359, 1.822], [6.107, 1.651, 3.791], [1.772, 7.613, 0.093], [5.823, 5.156, 0.364], [5.366, 5.423, 3.012], [3.726, 0.378, 1.544], [0.612, 4.517, 10.126], [9.327, 7.535, 4.2], [7.902, 9.192, 5.644], [5.087, 7.04, 6.712], [4.059, 7.433, 1.764], [3.55, 5.065, 6.439], [5.519, 3.757, 4.917], [7.008, 6.92, 9.17]], "Si": [[5.887, 8.065, 9.297], [8.262, 7.595, 5.402], [2.706, 6.761, 1.135], [3.112, 3.65, 7.121], [9.117, 10.43, 5.789], [4.914, 9.991, 0.858]], "Zr": [[5.878, 3.402, 2.716], [8.044, 8.904, 0.997], [5.148, 5.76, 5.038], [2.355, 8.622, 8.991]]}}, "run_times": ["melt and quench on the learned potential PET-MAD-S 1.6 (with VASP's single points, to correct its pressure), 6 runs (97 to 102 atoms): 5,084 to 9,630 s each on 4 vCPUs (AMD EPYC).", "r²SCAN+rVV10 relaxation in VASP, 6 runs (97 to 102 atoms): 201 to 287 s each on 16 vCPUs (AMD EPYC, Intel Xeon).", "r²SCAN response to a field in VASP, 4 runs (97 to 102 atoms): 818 to 2,342 s each on 16 vCPUs (AMD EPYC, Intel Xeon).", "r²SCAN+rVV10 force constants in VASP, 4 runs (97 to 102 atoms): 391 to 710 s each on 16 vCPUs (AMD EPYC, Intel Xeon).", "r²SCAN+rVV10 elastic constants in VASP, 6 runs (97 to 102 atoms): 630 to 1,405 s each on 16 vCPUs (AMD EPYC, Intel Xeon).", "HSE06 levels in VASP, 4 runs (97 to 102 atoms): 121 to 175 s each on 16 vCPUs (AMD EPYC, Intel Xeon).", "r²SCAN optical spectrum in VASP, 4 runs (97 to 102 atoms): 432 to 716 s each on 16 vCPUs (AMD EPYC, Intel Xeon)."]}